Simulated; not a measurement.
{"formula": "LaNi2Pt", "space_group": "R-3m", "property": "relaxed structure and formation energy", "method": {"name": "r²SCAN", "program": "dft", "known_error": "On magnetic metals in our tests, it missed measured formation enthalpies by 0.08 eV per atom and volumes by 2% on average. Its competing phases and elements may have used any of our builds. Put on one zero, their energies agreed within 0.13 meV per atom in nine of ten, but about one magnetic run in fifty ended in another state."}, "notes": ["A learned potential took the relaxation's first steps, and DFT finished it. No distortion of lower symmetry was looked for, except any that an order of spins or orbitals brings, so the crystal may be unstable against one.", "The values with spin–orbit coupling rest on a further run, with no atom moved and the spins started along c. All the others leave it out.", "The hull is built from a list of measured and predicted phases of these elements, in the same method. Most of those were relaxed by a learned potential and then loosely by DFT, which in a few left the potential's cell as it was.", "In our tests the cohesive energies of 22 transition metals missed by 0.4 eV per atom on average, and a compound carries its elements' errors in proportion.", "The states at the Fermi level are averaged over about 0.1 eV.", "A label such as La1 counts that element's sites, in the structure's order.", "The formation energy is relative to double hcp La, ferromagnetic fcc Ni and fcc Pt.", "Our list of phases has no other structure of this formula, so none was compared."], "caution": "Some of these results are doubtful; see the notes after them.", "structure": {"cell": {"a": 5.184, "c": 25.697}, "sites": [["La", "3a", 0, 0, 0], ["La", "6c", 0, 0, 0.1369], ["Ni", "18h", 0.1649, 0.8351, 0.2511], ["Pt", "3b", 0, 0, 0.5], ["Pt", "6c", 0, 0, 0.3327]], "relaxed_in": "r²SCAN", "before_relaxation": {"source": "a calculated one from the Open Quantum Materials Database", "space_group": "R-3m", "cell": {"a": 5.208, "c": 25.854}, "sites": [["La", "3a", 0, 0, 0], ["La", "6c", 0, 0, 0.1375], ["Ni", "18h", 0.1656, 0.8344, 0.2505], ["Pt", "3b", 0, 0, 0.5], ["Pt", "6c", 0, 0, 0.3323]]}}, "values": {"formation_energy_eV_per_atom": -0.54, "energy_above_hull_meV_per_atom": 112, "cohesive_energy_eV_per_atom": 5.27, "band_gap_eV": 0.0, "states_at_fermi_level_per_eV_per_atom": 0.73, "unenhanced_sommerfeld_coefficient_mJ_per_K2_per_mol_of_atoms": 1.73, "density_g_per_cm3": 11.28, "volume_Å3_per_atom": 16.61, "magnetic_order": "ferromagnetic", "kind_of_order_is_decided_in_this_method": true, "net_moment_μB_per_formula_unit": 0.43, "formation_energy_with_spin_orbit_eV_per_atom": -0.532, "band_gap_with_spin_orbit_eV": 0.0, "states_at_fermi_level_with_spin_orbit_per_eV_per_atom": 0.74, "dimensions_of_bonding": 3, "is_polar": false, "nearest_neighbours_Å": {"Ni–Ni": 2.56, "Ni–Pt": 2.57, "La–Ni": 2.95, "La–Pt": 2.99}, "neighbours": {"La1": "6 Pt at 2.99 Å, 12 Ni at 3.34 Å and 2 La at 3.52 Å", "La2": "9 Ni (6 at 2.95 and 3 at 3.29 Å), 3 Pt at 3.09 Å and 4 La (3 at 3.36 and 1 at 3.52 Å)", "Ni": "4 Ni (2 at 2.56 and 2 at 2.62 Å), 3 Pt (1 at 2.57, 1 at 2.61 and 1 at 2.65 Å) and 5 La (2 at 2.95, 1 at 3.29 and 2 at 3.34 Å) [icosahedron]", "Pt1": "6 Ni at 2.65 Å and 6 La at 3.09 Å [icosahedron]", "Pt2": "6 Ni (3 at 2.57 and 3 at 2.61 Å), 3 La at 2.99 Å and 3 Pt at 2.99 Å"}, "lowest_mixture_of_other_formulas": [{"formula": "LaNi4Pt", "space_group": "Cmmm", "share_of_atoms": 0.75, "formation_energy_eV_per_atom": -0.446, "structure_is_from": "the Materials Project"}, {"formula": "LaPt", "space_group": "Cmcm", "share_of_atoms": 0.25, "formation_energy_eV_per_atom": -1.273, "structure_is_from": "the Materials Project"}], "energy_above_that_mixture_meV_per_atom": 112}, "notes_on_the_results": {"notes": ["DFT often gives a metal weak moments that the real one lacks, so this one's may not be real."]}, "run_times": {"relaxation_and_ground_state": ["The learned potential PET-OMat, first guess at the structure, which DFT may not use (12 atoms): 8 s on 4 vCPUs (AMD EPYC).", "r²SCAN single point, 4 runs (12 atoms): from 15 s (256 k-points, light settings) to 67 s (256 k-points, spin-polarised, light settings) on 4 vCPUs (Intel Xeon), summing to 2.8 min.", "r²SCAN single point, 13 runs (spin-polarised): from 11 s to 97 s (both of those: 12 atoms, 256 k-points, light settings) on 16 vCPUs, summing to 8.9 min.", "r²SCAN relaxation (12 atoms, 196 k-points, spin-polarised, 4 steps): 27 s on 16 vCPUs (Intel Xeon).", "r²SCAN single point with band energies (12 atoms, 512 k-points, bands at 150 k-points, spin-polarised): 43 s on 16 vCPUs (Intel Xeon).", "r²SCAN single point with density of states (12 atoms, 108 k-points, 864-point k-mesh for the density of states, spin-polarised): 20 s on 16 vCPUs (Intel Xeon).", "r²SCAN+SOC single point with density of states (12 atoms, 108 k-points, 864-point k-mesh for the density of states): 47 s on 16 vCPUs (Intel Xeon).", "Together these used 3.2 vCPU-hours."]}}